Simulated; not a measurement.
{"material": "amorphous Al₂Zr₂O₇ on monolayer WS₂", "family": "amorphous insulators on monolayer channels", "design": {"channel": "WS2", "host": "Al", "guest": "Zr", "share": 0.5, "nitrogen": 0}, "what": "one cell of amorphous Al₂Zr₂O₇", "formula": "Al20Zr20O70", "method": "Quenched from the melt with the learned potential PET-MAD, which also gave the vibrations, and relaxed with its cell in r²SCAN (our DFT code). The gap with vibrations is from one snapshot, so its difference from the gap at rest is noisy. A gap is at Γ. It passes over one filled level for every 20 anions, and up to as many empty ones that are spread over fewer than ten atoms. The optical permittivity is from r²SCAN in VASP.", "check_against_measurements": {"summary": "This method failed its check, against 20 barriers for holes by photoemission on MoS₂ and WS₂ of one or more layers. A change of insulator was 1.31 eV off (root mean square), where 0.5 was allowed and predicting no change gives 1.28. The values were 1.0 eV off, and the worst, one each of TiO₂ and ZnO, 2.5 eV. Three changes of channel on silica were 0.95 eV off, against 0.57. Six conduction edges by internal photoemission were from 0.4 eV too low to 1.4 eV too high. These figures are from before hydrogen was tethered to the anions in the melt. The channel's gap, which the barrier for electrons subtracts, is unchecked, as are the density, the permittivity and the bonds.", "properties": {}}, "caveats": ["By our own rule, a cell is partly crystallised if its cations' strongest Bragg peak is over half a perfect crystal's. Glassy ones have 0.15 to 0.4 of it, and some lie between.", "The hybrid's gaps of these glasses can miss those of real films by about 2 eV either way. Silica's is 9.9 eV against a measured 8.9 (Afanas'ev and Stesmans, 2000)."], "quench_ps": 13.8, "partly_crystallised": false, "density_g_cm3": 4.163, "optical_permittivity_zz": 3.612, "gap_ev": {"r2scan": 4.289, "hse06": 5.397, "dielectric_dependent_pbe0": 6.432, "dielectric_dependent_pbe0_with_vibrations": 6.306}, "cations": {"Al": {"anions_around": 4.35, "median_bond_angstrom": 1.788}, "Zr": {"anions_around": 6.25, "median_bond_angstrom": 2.123}}, "largest_force_left_ev_angstrom": 0.035, "structure_from_learned_potential": {"lattice_angstrom": [[11.213, 0.0, 0.0], [0.0, 11.213, 0.0], [0.0, 0.0, 11.213]], "sites_fractional": [["O", 0.8778, 0.0915, 0.8315], ["Zr", 0.0266, 0.0406, 0.7523], ["O", 0.7845, 0.2361, 0.6515], ["O", 0.5164, 0.6219, 0.8294], ["O", 0.3566, 0.3633, 0.0039], ["Zr", 0.2522, 0.2144, 0.946], ["Zr", 0.8086, 0.0256, 0.9975], ["Zr", 0.1825, 0.2918, 0.2304], ["Zr", 0.7287, 0.2228, 0.8206], ["O", 0.1342, 0.1775, 0.6408], ["Al", 0.4972, 0.159, 0.722], ["O", 0.0881, 0.7477, 0.4835], ["O", 0.8674, 0.6882, 0.1335], ["O", 0.2408, 0.704, 0.1647], ["O", 0.6542, 0.6209, 0.2502], ["O", 0.2867, 0.8549, 0.4939], ["Al", 0.8474, 0.1401, 0.5421], ["O", 0.7917, 0.3898, 0.2285], ["O", 0.0018, 0.3123, 0.2526], ["O", 0.3087, 0.6843, 0.9248], ["Al", 0.7722, 0.7576, 0.0146], ["Al", 0.3912, 0.731, 0.7962], ["Al", 0.4836, 0.2394, 0.2833], ["O", 0.4292, 0.7235, 0.3052], ["O", 0.4666, 0.5851, 0.1064], ["O", 0.2942, 0.6003, 0.4968], ["O", 0.9536, 0.0383, 0.5914], ["Al", 0.5773, 0.0706, 0.4937], ["O", 0.1491, 0.0661, 0.9025], ["O", 0.5834, 0.9102, 0.4469], ["Zr", 0.3033, 0.4334, 0.4365], ["Al", 0.9599, 0.8162, 0.1399], ["O", 0.1425, 0.3495, 0.4223], ["O", 0.4842, 0.8624, 0.1574], ["O", 0.1257, 0.0984, 0.3954], ["Zr", 0.7052, 0.0057, 0.2663], ["O", 0.7702, 0.8298, 0.3436], ["Al", 0.7793, 0.489, 0.9326], ["O", 0.6205, 0.6893, 0.4913], ["O", 0.502, 0.0178, 0.6298], ["Al", 0.9582, 0.6613, 0.4895], ["O", 0.9384, 0.2556, 0.4815], ["O", 0.3489, 0.1768, 0.77], ["O", 0.5402, 0.3737, 0.3593], ["Zr", 0.1416, 0.9245, 0.3909], ["Al", 0.3321, 0.8267, 0.1887], ["Al", 0.0898, 0.2122, 0.4939], ["Al", 0.2223, 0.7238, 0.5638], ["O", 0.7456, 0.4049, 0.8073], ["O", 0.6216, 0.7328, 0.0441], ["O", 0.6376, 0.0164, 0.081], ["Zr", 0.598, 0.6145, 0.6576], ["O", 0.4214, 0.1336, 0.9948], ["Al", 0.6036, 0.3545, 0.5059], ["Zr", 0.9096, 0.411, 0.3794], ["O", 0.9673, 0.5083, 0.5357], ["O", 0.8997, 0.4163, 0.9983], ["O", 0.2434, 0.4585, 0.2291], ["O", 0.6884, 0.8331, 0.6732], ["O", 0.0547, 0.8329, 0.0156], ["O", 0.7551, 0.3971, 0.4772], ["O", 0.8975, 0.6043, 0.3535], ["O", 0.9712, 0.0887, 0.0648], ["Zr", 0.2806, 0.5625, 0.0792], ["Al", 0.7203, 0.8177, 0.5031], ["O", 0.5424, 0.2907, 0.1437], ["O", 0.1963, 0.3422, 0.8212], ["O", 0.9747, 0.3656, 0.7519], ["O", 0.8072, 0.1292, 0.2186], ["O", 0.5528, 0.2706, 0.8445], ["Zr", 0.631, 0.4437, 0.2032], ["O", 0.3187, 0.3513, 0.5834], ["Al", 0.7937, 0.6887, 0.2755], ["Zr", 0.1284, 0.7279, 0.8744], ["O", 0.7764, 0.5924, 0.6788], ["O", 0.0158, 0.8609, 0.7719], ["Zr", 0.9096, 0.2596, 0.1069], ["O", 0.5555, 0.2172, 0.5703], ["O", 0.0985, 0.3103, 0.0339], ["O", 0.8197, 0.8934, 0.1221], ["O", 0.8649, 0.7658, 0.5602], ["Zr", 0.8588, 0.7507, 0.7533], ["O", 0.2368, 0.739, 0.7212], ["O", 0.1252, 0.5706, 0.9821], ["Al", 0.5585, 0.6039, 0.9761], ["O", 0.0368, 0.8982, 0.2438], ["Zr", 0.4573, 0.7851, 0.4675], ["O", 0.3018, 0.9145, 0.0421], ["O", 0.7371, 0.0664, 0.4628], ["O", 0.7674, 0.2118, 0.9963], ["O", 0.7985, 0.8642, 0.8976], ["O", 0.6478, 0.4783, 0.0189], ["Zr", 0.4788, 0.9645, 0.0033], ["Al", 0.49, 0.2791, 0.9922], ["Zr", 0.8472, 0.4225, 0.6504], ["Al", 0.2503, 0.2689, 0.6928], ["O", 0.0009, 0.6276, 0.7975], ["Al", 0.578, 0.927, 0.7349], ["O", 0.2211, 0.1484, 0.1251], ["O", 0.5498, 0.4623, 0.6003], ["O", 0.4748, 0.8688, 0.8434], ["O", 0.7875, 0.642, 0.9049], ["O", 0.3372, 0.2641, 0.3232], ["Zr", 0.1437, 0.9904, 0.0893], ["Al", 0.5367, 0.7119, 0.1856], ["O", 0.2573, 0.9401, 0.2628], ["O", 0.551, 0.1097, 0.3344], ["Zr", 0.0539, 0.4301, 0.8948], ["O", 0.6205, 0.0619, 0.8119], ["O", 0.4541, 0.737, 0.6458]]}, "structure_after_r2scan": {"lattice_angstrom": [[11.5, 0.07, 0.114], [0.07, 10.867, 0.069], [0.114, 0.069, 11.122]], "sites_fractional": [["O", 0.8759, 0.0886, 0.8228], ["Zr", 0.0343, 0.0434, 0.7584], ["O", 0.7761, 0.2303, 0.6464], ["O", 0.5219, 0.625, 0.8308], ["O", 0.3484, 0.37, 0.0011], ["Zr", 0.2425, 0.2201, 0.9424], ["Zr", 0.8212, 0.0297, 0.0021], ["Zr", 0.1884, 0.2554, 0.2697], ["Zr", 0.7253, 0.2197, 0.8202], ["O", 0.1455, 0.1686, 0.6466], ["Al", 0.4961, 0.1916, 0.7334], ["O", 0.0885, 0.7457, 0.4886], ["O", 0.8596, 0.6805, 0.1347], ["O", 0.2424, 0.6916, 0.1744], ["O", 0.6498, 0.6246, 0.2594], ["O", 0.2801, 0.8583, 0.4934], ["Al", 0.8458, 0.1285, 0.5463], ["O", 0.7955, 0.3924, 0.218], ["O", 0.0114, 0.3207, 0.2469], ["O", 0.3113, 0.6752, 0.9265], ["Al", 0.769, 0.7571, 0.0172], ["Al", 0.3904, 0.7265, 0.7949], ["Al", 0.4889, 0.2468, 0.2914], ["O", 0.4271, 0.7317, 0.3177], ["O", 0.4658, 0.5837, 0.1126], ["O", 0.2766, 0.5882, 0.5054], ["O", 0.9765, 0.0514, 0.5788], ["Al", 0.582, 0.0728, 0.4876], ["O", 0.1524, 0.0611, 0.8972], ["O", 0.5541, 0.9505, 0.3758], ["Zr", 0.3061, 0.4307, 0.4367], ["Al", 0.9553, 0.8078, 0.1429], ["O", 0.1522, 0.3307, 0.4455], ["O", 0.472, 0.8604, 0.1523], ["O", 0.1201, 0.1039, 0.385], ["Zr", 0.6966, 0.0048, 0.25], ["O", 0.7686, 0.8415, 0.3444], ["Al", 0.7766, 0.487, 0.9316], ["O", 0.6264, 0.7346, 0.4979], ["O", 0.5075, 0.9739, 0.5938], ["Al", 0.958, 0.6627, 0.4907], ["O", 0.9292, 0.2531, 0.4774], ["O", 0.3507, 0.1784, 0.7727], ["O", 0.5193, 0.3932, 0.3648], ["Zr", 0.1341, 0.9183, 0.3934], ["Al", 0.3291, 0.8175, 0.1989], ["Al", 0.0735, 0.1945, 0.5096], ["Al", 0.2227, 0.7235, 0.5672], ["O", 0.7454, 0.4029, 0.8053], ["O", 0.6207, 0.736, 0.0484], ["O", 0.6342, 0.0159, 0.074], ["Zr", 0.6078, 0.6316, 0.6586], ["O", 0.4128, 0.1361, 0.0015], ["Al", 0.5993, 0.3555, 0.502], ["Zr", 0.904, 0.4111, 0.3694], ["O", 0.9627, 0.5027, 0.5286], ["O", 0.9015, 0.4262, 0.9919], ["O", 0.2537, 0.4307, 0.2412], ["O", 0.6939, 0.8321, 0.6918], ["O", 0.0529, 0.8242, 0.0195], ["O", 0.7477, 0.3941, 0.4615], ["O", 0.8923, 0.613, 0.3558], ["O", 0.9772, 0.0806, 0.0603], ["Zr", 0.2804, 0.5453, 0.0849], ["Al", 0.7426, 0.8459, 0.5112], ["O", 0.536, 0.2979, 0.1461], ["O", 0.1972, 0.351, 0.8075], ["O", 0.9667, 0.3562, 0.7393], ["O", 0.8107, 0.1258, 0.2056], ["O", 0.5513, 0.2847, 0.8555], ["Zr", 0.6348, 0.4447, 0.2063], ["O", 0.3452, 0.3437, 0.5826], ["Al", 0.7858, 0.6944, 0.2799], ["Zr", 0.1356, 0.7213, 0.8813], ["O", 0.7847, 0.5963, 0.6732], ["O", 0.0202, 0.8619, 0.7717], ["Zr", 0.9217, 0.2677, 0.1006], ["O", 0.5535, 0.2139, 0.5787], ["O", 0.0802, 0.2963, 1.0], ["O", 0.8165, 0.8897, 0.1252], ["O", 0.8751, 0.7794, 0.5641], ["Zr", 0.8642, 0.7531, 0.759], ["O", 0.239, 0.7395, 0.7249], ["O", 0.1322, 0.5589, 0.9847], ["Al", 0.556, 0.6071, 0.9802], ["O", 0.0317, 0.884, 0.2501], ["Zr", 0.4628, 0.8224, 0.4719], ["O", 0.297, 0.909, 0.0373], ["O", 0.7375, 0.0211, 0.5052], ["O", 0.7771, 0.2173, 0.9904], ["O", 0.8095, 0.8669, 0.903], ["O", 0.6497, 0.4813, 0.0229], ["Zr", 0.4717, 0.9631, 0.0008], ["Al", 0.4791, 0.2835, 0.9989], ["Zr", 0.84, 0.4179, 0.64], ["Al", 0.2567, 0.2691, 0.6843], ["O", 0.0075, 0.6226, 0.8016], ["Al", 0.5717, 0.9261, 0.7284], ["O", 0.2061, 0.1505, 0.1216], ["O", 0.5749, 0.4701, 0.605], ["O", 0.4693, 0.8705, 0.8396], ["O", 0.7851, 0.6437, 0.9016], ["O", 0.3485, 0.2241, 0.3341], ["Zr", 0.1437, 0.9805, 0.0895], ["Al", 0.5311, 0.7123, 0.1941], ["O", 0.2456, 0.9372, 0.2595], ["O", 0.6058, 0.164, 0.3498], ["Zr", 0.0476, 0.4342, 0.8746], ["O", 0.6005, 0.0731, 0.7892], ["O", 0.4502, 0.7327, 0.6421]]}, "run_times": ["r²SCAN and HSE06 on the channel in our DFT code, 2 runs (3 to 12 atoms): 22 to 28 s each on 16 vCPUs (AMD EPYC, Intel Xeon).", "melt, quench and vibrations of the glass with PET-MAD, 6 runs (110 atoms): 1,083 to 4,447 s each on 4 vCPUs (AMD EPYC, Intel Xeon).", "r²SCAN relaxation of the glass in our DFT code, 6 runs (110 atoms): 102 to 348 s each on 16 vCPUs (AMD EPYC, Intel Xeon).", "levels of the glass in our DFT code, once with HSE06 and twice with dielectric-dependent PBE0, 6 runs (110 atoms): 188 to 1,112 s each on 16 vCPUs (AMD EPYC, Intel Xeon).", "melt and quench of the film with PET-MAD, 16 runs (133 atoms): 1,001 to 3,455 s each on 4 vCPUs (AMD EPYC, Intel Xeon).", "relaxation of the sheet on the film with PET-MAD and D3, 16 runs (169 atoms): 273 to 948 s each on 4 vCPUs (AMD EPYC, Intel Xeon).", "r²SCAN+rVV10 relaxation of the stack in our DFT code, 16 runs (169 atoms): 58 to 124 s each on 16 vCPUs (AMD EPYC)."]}